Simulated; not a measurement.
{"formula": "Cs2S", "space_group": "P6_3/mmc", "property": "spin–orbit splittings at the band edges", "method": {"name": "r²SCAN with spin–orbit coupling", "program": "dft", "known_error": "In our tests on 11 semiconductors with no atom heavier than tellurium, r²SCAN's split-off energies were typically 5% under the measured ones (in Carrier and Wei, arXiv:cond-mat/0403409), while its gaps are usually too narrow, and its spin splittings have had only one test against measurement (Sakano et al., arXiv:1205.3005)."}, "notes": ["The bands, and so the gap, were made self-consistent with spin–orbit coupling, with no atom moved.", "The crystal has an inversion, which with time reversal keeps every level twofold, so no band's spins are split.", "The remaining notes are on the crystal's structure and ground state.", "A real form can lie above another if it is made at high pressure or temperature. DFT can also misrank two forms, as r²SCAN puts rutile above anatase, and hcp Co above bcc.", "The gap in r²SCAN+rVV10 is typically 20 to 30% too narrow, by our tests."], "structure": {"cell": {"a": 5.787, "c": 7.624}, "sites": [["Cs", "2a", 0, 0, 0], ["Cs", "2c", "1/3", "2/3", 0.25], ["S", "2d", "1/3", "2/3", 0.75]], "relaxed_in": "r²SCAN+rVV10", "starting_structure": "a calculated one from the Materials Project"}, "values": {"r²SCAN_gap_without_the_coupling_eV": 2.76, "r²SCAN_gap_with_the_coupling_eV": 2.75, "valence_top_at": "K", "conduction_bottom_at": "Γ", "valence_spin_splitting_meV": 0, "valence_spin_splitting_coefficient_α_eV_Å": 0, "conduction_spin_splitting_meV": 0, "conduction_spin_splitting_coefficient_α_eV_Å": 0}, "ground_state": {"method": "r²SCAN+rVV10", "program": "dft", "energy_above_hull_meV_per_atom": 34, "magnetic_order": "none"}, "notes_on_the_results": {"notes": ["Without the coupling, neither edge is a threefold level that lies clear of the other bands, so no split-off energy is given.", "The remaining notes are on the crystal's structure and ground state.", "The crystal lies 34 meV per atom above another structure of this formula, a measured one (COD 1525329) in space group Pnma."]}, "run_times": {"this_property": ["r²SCAN single point, 2 runs (6 atoms): 6 s (48 k-points) and 8 s (245 k-points) on 4 vCPUs (AMD EPYC).", "r²SCAN single point with band energies, 2 runs (6 atoms, 48 k-points): 6 s (bands at 12 k-points) and 9 s (bands at 53 k-points) on 4 vCPUs (AMD EPYC).", "r²SCAN+SOC single point with band energies (6 atoms, 48 k-points, with a search for the band edges over many further k-points): 5 s on 16 vCPUs (AMD EPYC).", "Together these used 3.3 vCPU-minutes."]}}